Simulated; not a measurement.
{"formula": "BaAg3Sb2", "space_group": "C2/m", "property": "Mössbauer parameters", "of": {"nucleus": "121Sb"}, "method": {"name": "r²SCAN+rVV10", "program": "dft", "known_error": "In our tests its isomer shifts missed 16 measured ones by 0.5 mm/s on average, and its quadrupole couplings missed 83 measured ones of various elements, three of them Sb's, by 10% in the median."}, "notes": ["The parameters are for atoms at rest. Velocities are for the γ ray of 37.13 keV. The coupling is eQVzz, for the ground level's tabulated quadrupole moment Q of −543 mb (Stone, IAEA, INDC(NDS)-0833, 2021). A site's number counts its element's sites in the structure's order.", "The isomer shift is against InSb, from the density at the nucleus by a straight line that is fitted to the measured shifts of 16 sites. In our tests that line put InSb itself at +0.47 mm/s, and not at zero. How well it ranks similar crystals hasn't been tested.", "Spin–orbit coupling is left out, which can move the gradients at and beside Sb. In our tests it moved some heavy elements' by next to nothing, and Bi's in Bi₂Se₃ by over half."], "caution": "Some of these results are doubtful; see the notes after them.", "values": {"sites": {"Sb1": {"isomer_shift_mm_per_s": 0.65, "quadrupole_coupling_mm_per_s": 1.91, "Vzz_1e21_V_per_m2": -4.35, "asymmetry": 0.17, "Vzz_axis": "along c"}, "Sb2": {"isomer_shift_mm_per_s": 0.23, "quadrupole_coupling_mm_per_s": -13.69, "Vzz_1e21_V_per_m2": 31.2, "asymmetry": 0.08, "Vzz_axis": "towards a neighbouring Sb"}}, "mean_isomer_shift_mm_per_s": 0.44}, "structure": {"cell": {"a": 17.511, "b": 4.648, "c": 8.31, "beta": 114.95}, "sites": [["Ba", "4i", 0.1457, 0, 0.0712], ["Ag", "4i", 0.0411, 0, 0.3873], ["Ag", "4i", 0.3057, 0, 0.538], ["Ag", "4i", 0.4101, 0, 0.3499], ["Sb", "4i", 0.1935, 0, 0.698], ["Sb", "4i", 0.4768, 0, 0.808]], "relaxed_in": "r²SCAN+rVV10", "starting_structure": "a calculated one from the Alexandria database"}, "ground_state": {"method": "r²SCAN+rVV10", "program": "dft", "energy_above_hull_meV_per_atom": 28, "magnetic_order": "none"}, "notes_on_the_results": {"notes": ["At Sb1, a coarser mesh of k-points changes the quadrupole coupling by 0.17 mm/s.", "By Löwdin's projections, Sb1's valence shell holds 1.64 s and 4.02 p electrons, of which the p orbital along the axis of Vzz holds 1.37 electrons, and the two across it 1.33 each on average; Sb2's valence shell holds 1.63 s and 3.84 p electrons, of which the p orbital along the axis of Vzz holds 1.06 electrons, and the two across it 1.39 each on average. These counts move charge from anions to cations, so they compare only between sites with like neighbours, and to about 0.03 electron. In our tests such counts followed large changes of a gradient, but not always those of about 10%. In a few test crystals an s electron was worth about −19 mm/s of shift, and a p electron +1."]}, "run_times": {"this_property": ["r²SCAN+rVV10 single point with electric field gradients, 2 runs (12 atoms): 21 s (288 k-points) and 33 s (648 k-points) on 16 vCPUs (AMD EPYC).", "r²SCAN+rVV10 single point (12 atoms, 288 k-points): 27 s on 16 vCPUs (AMD EPYC).", "Together these used 22 vCPU-minutes."]}}